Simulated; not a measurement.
{"formula": "LaNi2B2C", "space_group": "I4/mmm", "property": "phonon spectrum", "method": {"name": "harmonic phonons by finite displacements in r²SCAN", "program": "The DFT code for the forces and phonopy 4.13 for the interpolation, with our own scripts for the force constants and sums", "known_error": "In our tests on crystals that r²SCAN makes metals without moments, the entropy at 298 K was typically 2% from the measured one and at worst 13% too low (13 crystals), the highest optical frequency at Γ, without any longitudinal shift, typically 4% and at worst 14% (14), and the zone's boundary wasn't tested."}, "notes": ["The force constants are from frozen waves at 10 distinct wavevectors, on a superlattice that is at least 10 Å across.", "The electrons are smeared by 0.15 eV, which weakens any anomaly that comes from the Fermi surface.", "The sums over the modes are given whether or not the crystal survives to each temperature, and leave out anharmonicity, thermal expansion and the electrons' part.", "The k-points can move a metal's low modes far: in our tests a denser mesh raised one by half in one metal, and made a large imaginary one real in another.", "An instability that the Fermi surface causes between the calculated wavevectors could be missed, as could a weak one to a uniform strain.", "The Debye temperature is that of a Debye spectrum with the same mean frequency, and can lie far from the usual one, which rests on the sound waves.", "The dispersion's lines are in the reciprocal axes of the conventional cell, and run from Γ up to the wave that doubles the primitive cell. A point with * is interpolated, which is least sure for the lowest branches, and can make a real mode imaginary.", "Wavevectors q are in the reciprocal axes of the conventional cell."], "structure": {"cell": {"a": 3.779, "c": 9.775}, "sites": [["La", "2a", 0, 0, 0], ["Ni", "4d", 0, 0.5, 0.25], ["B", "4e", 0, 0, 0.3475], ["C", "2b", 0, 0, 0.5]], "relaxed_in": "r²SCAN", "starting_structure": "a calculated one from the Materials Project"}, "values": {"has_imaginary_modes": false, "highest_frequency_cm-1": 1262, "optical_frequencies_at_gamma_cm-1": [140, 140, 150, 191, 209, 209, 356, 384, 384, 454, 454, 456, 456, 842, 1258], "frequencies_at_zone_boundary_cm-1": {"q = (0, 0, 1)": [95, 95, 99, 99, 111, 197, 197, 202, 218, 319, 384, 384, 416, 416, 489, 489, 831, 1262], "q = (1/2, 0, 1/2)": [98, 121, 136, 152, 153, 162, 194, 196, 210, 330, 400, 427, 436, 451, 484, 491, 823, 1260], "q = (1/2, 1/2, 0)": [100, 130, 142, 167, 175, 177, 182, 188, 234, 330, 396, 399, 415, 460, 503, 517, 818, 1251]}, "dispersion_cm-1": {"(ζ, 0, 0)": {"ζ = 0": [0, 0, 0, 140, 140, 150, 191, 209, 209, 356, 384, 384, 454, 454, 456, 456, 842, 1258], "ζ = 1/4*": [66, 72, 122, 143, 144, 153, 192, 194, 209, 351, 393, 405, 451, 458, 466, 470, 834, 1259], "ζ = 1/2": [101, 120, 143, 153, 155, 159, 188, 201, 204, 332, 400, 426, 437, 450, 485, 491, 822, 1261], "ζ = 3/4*": [87, 111, 119, 126, 141, 184, 193, 210, 213, 314, 396, 414, 422, 427, 487, 494, 825, 1260], "ζ = 1": [95, 95, 99, 99, 111, 197, 197, 202, 218, 319, 384, 384, 416, 416, 489, 489, 831, 1262]}, "(ζ, ζ, 0)": {"ζ = 0": [0, 0, 0, 140, 140, 150, 191, 209, 209, 356, 384, 384, 454, 454, 456, 456, 842, 1258], "ζ = 1/8*": [46, 52, 91, 144, 145, 146, 191, 200, 212, 354, 389, 397, 449, 456, 462, 466, 838, 1258], "ζ = 1/4": [85, 94, 140, 147, 152, 169, 182, 190, 215, 345, 394, 415, 434, 460, 478, 490, 829, 1256], "ζ = 3/8*": [101, 122, 151, 151, 162, 175, 186, 207, 215, 335, 396, 411, 420, 461, 495, 508, 821, 1253], "ζ = 1/2": [100, 130, 142, 167, 175, 177, 182, 188, 234, 330, 396, 399, 415, 460, 503, 517, 818, 1251]}, "(0, 0, ζ)": {"ζ = 0": [0, 0, 0, 140, 140, 150, 191, 209, 209, 356, 384, 384, 454, 454, 456, 456, 842, 1258], "ζ = 1/4*": [25, 25, 49, 137, 137, 154, 196, 208, 208, 345, 384, 384, 442, 442, 468, 468, 841, 1259], "ζ = 1/2": [50, 50, 87, 130, 130, 171, 204, 204, 207, 325, 384, 384, 429, 429, 479, 479, 838, 1262], "ζ = 3/4*": [74, 74, 106, 116, 116, 193, 199, 199, 215, 317, 384, 384, 420, 420, 486, 486, 833, 1262], "ζ = 1": [95, 95, 99, 99, 111, 197, 197, 202, 218, 319, 384, 384, 416, 416, 489, 489, 831, 1262]}}, "density_of_states": {"bin_width_cm-1": 100, "percent_of_modes": [7, 35, 9, 11, 25, 2, 0, 0, 6, 0, 0, 0, 6]}, "mean_frequency_cm-1": 360, "mean_frequency_by_element_cm-1": {"La": 126, "Ni": 186, "B": 533, "C": 596}, "debye_temperature_of_the_mean_frequency_K": 691, "widest_gap_cm-1": 406, "branch_groups": [{"branches": 9, "range_cm-1": [0, 234], "kinetic_energy_percent": {"Ni": 63, "La": 33}}, {"branches": 1, "range_cm-1": [311, 356], "kinetic_energy_percent": {"B": 52, "C": 27, "Ni": 22}}, {"branches": 6, "range_cm-1": [384, 517], "kinetic_energy_percent": {"B": 65, "C": 32}}, {"branches": 1, "range_cm-1": [815, 842], "kinetic_energy_percent": {"B": 100}}, {"branches": 1, "range_cm-1": [1248, 1262], "kinetic_energy_percent": {"C": 65, "B": 35}}], "zero_point_energy_meV_per_atom": 66.9, "vibrational_free_energy_meV_per_atom": {"50 K": 67, "100 K": 65, "200 K": 55, "298 K": 36, "600 K": -56, "1000 K": -233}, "vibrational_entropy_J_per_K_mol_atoms": {"50 K": 1.3, "100 K": 5.6, "200 K": 14.3, "298 K": 21.4, "600 K": 36.3, "1000 K": 48.3}, "isochoric_heat_capacity_J_per_K_mol_atoms": {"50 K": 3.4, "100 K": 9.2, "200 K": 16.0, "298 K": 19.3, "600 K": 22.9, "1000 K": 24.1}, "isochoric_specific_heat_at_298_K_J_per_g_K": 0.399, "mean_on_site_force_constant_N_per_m": {"La": 149, "Ni": 132, "B": 219, "C": 342}, "rms_displacement_along_one_axis_at_298_K_Å": {"La": 0.069, "Ni": 0.073, "B": 0.08, "C": 0.077}, "rms_displacement_along_one_axis_at_0_K_Å": {"La": 0.033, "Ni": 0.041, "B": 0.06, "C": 0.057}, "rms_displacement_by_axis_at_298_K_Å": {"La": {"c": 0.079, "perpendicular to c": 0.063}, "Ni": {"c": 0.069, "perpendicular to c": 0.075}, "B": {"c": 0.08, "perpendicular to c": 0.079}, "C": {"c": 0.076, "perpendicular to c": 0.077}}}, "measured": ["Measured: Debye temperature 495 K (calorimetric, specific heat)."], "ground_state": {"method": "r²SCAN", "program": "dft", "energy_above_hull_meV_per_atom": 3, "magnetic_order": "none"}, "notes_on_the_results": {"notes": ["The zone's boundary is listed only where a wave doubles the cell. The softest mode there has 94% of its kinetic energy on La, and moves the atoms mostly perpendicular to c. La moves furthest."]}, "run_times": {"this_property": ["r²SCAN single point (6 atoms, 2,048 k-points): 17 s on 4 vCPUs (Intel Xeon).", "r²SCAN single point, 41 runs: from 25 s (6 atoms, 2,048 k-points) to 3.1 min (24 atoms, 512 k-points) on 16 vCPUs, summing to 62 min.", "phonopy, phonon spectrum and thermal properties from given force constants (6 atoms): 2 s on 4 vCPUs (AMD EPYC).", "phonopy, phonon density of states from given force constants (6 atoms): 1 s on 4 vCPUs (AMD EPYC).", "phonopy, phonon dispersion from given force constants (6 atoms): 1 s on 4 vCPUs (AMD EPYC).", "Together these used 17 vCPU-hours."]}}